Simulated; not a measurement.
{"formula": "Cu6ScO8Cl", "space_group": "Fm-3m", "property": "Bader charges", "method": {"name": "r²SCAN, with Bader's analysis of the density", "program": "our DFT code", "known_error": "In our tests on over 100 crystals, our DFT code's and VASP's mean charges of an element differed by 0.01 e in the median, and by about 0.3 e at most, in perchlorates, where our DFT code's match a calculation with all the electrons."}, "notes": ["A Bader charge is not an oxidation state: in a salt it's usually smaller, and in an alloy it also counts how the atoms share the space.", "Our own script averages the atoms' charges, and gives any maximum of the density on a bond between two like atoms of a non-metal or metalloid to those atoms.", "Electrons between the atoms, as in an electride, count as an atom's unless the density has a maximum there.", "The remaining notes are on the crystal's structure and ground state.", "Without a U, r²SCAN can turn an insulating oxide or halide with moments into a metal.", "r²SCAN can give a metal moments that are too large, or that the real one lacks, and can choose the wrong order."], "caution": "The crystal's structure or ground state is in some doubt; see the notes after the results.", "values": {"mean_charges_e": {"Cu": 1.22, "Sc": 2.15, "Cl": -0.77, "O": -1.08}, "mean_basin_volumes_Å3": {"Cu": 10.2, "Sc": 8.1, "Cl": 27.7, "O": 11.0}}, "structure": {"cell": {"a": 9.05}, "sites": [["Cu", "24d", 0, 0.25, 0.25], ["Sc", "4a", 0, 0, 0], ["Cl", "4b", 0.5, 0.5, 0.5], ["O", "32f", 0.141, 0.141, 0.141]], "relaxed_in": "r²SCAN", "starting_structure": "a calculated one, made by putting other elements into a structure from the Materials Project or the Crystallography Open Database and relaxing it with the learned potential PET-OMat"}, "ground_state": {"method": "r²SCAN", "program": "our DFT code", "energy_above_hull_meV_per_atom": 0, "magnetic_order": "ferrimagnetic"}, "notes_on_the_results": {"notes": ["The remaining notes are on the crystal's structure and ground state.", "In its magnetic order, a distortion strains the crystal by up to 0.4% and shifts atoms by up to 0.03 Å, which is averaged out in the structure that is given."]}, "run_times": {"this_property": ["Our DFT code, r²SCAN single point with Bader charges (16 atoms, 8×8×8 k-mesh, spin-polarised): 35 s on 16 vCPUs (AMD EPYC)."]}}